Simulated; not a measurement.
{"formula": "BaGeTeO6", "space_group": "P-6c2", "property": "electronic permittivity and Born charges", "method": {"name": "HSE06 perturbation theory, with the ions held, on the structure from r²SCAN", "program": "dft", "known_error": "In our tests of HSE06 on 19 crystals without moments, the electronic permittivity was typically 2% from the measured one, and at worst 35% too low."}, "notes": ["Those differ slightly, which adds to the error of any difference between the runs, and can by itself fail a check.", "The indices and the reflectance, at normal incidence, hold well below the gap and above the vibrations, and the polarisability is by Clausius and Mossotti's relation. A single permittivity is a mean over directions, and the single index and the reflectance follow from the mean electronic permittivity. The principal indices are listed lowest first, and the birefringence is their spread.", "Tensors have x along a and y in the plane of a and b, and a Born tensor is that of the atom at its site's listed position, with a row for each direction of the field.", "The structure's stability wasn't tested in HSE06.", "The values leave out spin–orbit coupling.", "The remaining notes are on the crystal's structure and ground state.", "The gap in r²SCAN is typically 20 to 30% too narrow, by our tests."], "caution": "Some of these results are doubtful; see the notes after them.", "values": {"electronic_permittivity": 3.15, "refractive_index": 1.77, "principal_refractive_indices": [1.702, 1.809, 1.809], "birefringence": 0.107, "reflectance_below_the_gap": 0.078, "electronic_polarisability_Å3_per_formula_unit": 13.1, "electronic_permittivity_tensor": [[3.27, 0, 0], [0, 3.27, 0], [0, 0, 2.9]], "born_charges_e": [{"site": "Ba", "mean": 2.81, "tensor": [[2.42, -0.07, 0], [0.07, 2.42, 0], [0, 0, 3.6]]}, {"site": "Ge", "mean": 3.77, "tensor": [[4.46, 0, 0], [0, 4.46, 0], [0, 0, 2.4]]}, {"site": "Te", "mean": 4.66, "tensor": [[5.27, 0, 0], [0, 5.27, 0], [0, 0, 3.44]]}, {"site": "O", "mean": -1.87, "tensor": [[-2.25, -0.36, -0.2], [-0.31, -1.8, 0.33], [-0.26, 0.36, -1.57]]}]}, "structure": {"cell": {"a": 5.109, "c": 11.669}, "sites": [["Ba", "2b", 0, 0, 0.25], ["Ge", "2c", "1/3", "2/3", 0], ["Te", "2e", "2/3", "1/3", 0], ["O", "12l", 0.0039, 0.3885, 0.093]], "relaxed_in": "r²SCAN", "starting_structure": "a calculated one from the Open Quantum Materials Database"}, "ground_state": {"method": "r²SCAN", "program": "dft", "energy_above_hull_meV_per_atom": 0, "magnetic_order": "none"}, "notes_on_the_results": {"notes": ["The field's k-mesh was a little too coarse. So HSE06's response is corrected by two thirds of the change that r²SCAN shows from that mesh to a converged one, since HSE06's electronic permittivity changed by about that share in our tests. Uncorrected, the mean electronic permittivity is 3.13."]}, "run_times": {"this_property": ["HSE06 single point (18 atoms, 18 k-points): 16 s on 16 vCPUs (AMD EPYC).", "HSE06 DFPT permittivity and Born charges with their ground state (18 atoms, 18 k-points): 4.8 min on 16 vCPUs (AMD EPYC).", "r²SCAN DFPT permittivity and Born charges with their ground state (18 atoms, 18 k-points): 1.7 min on 4 vCPUs (AMD EPYC).", "r²SCAN DFPT permittivity and Born charges with their ground state (18 atoms, 50 k-points, further k-points of its own for the field's response): 37 s on 4 vCPUs (Intel Xeon 6975P-C).", "Together these used 90 vCPU-minutes."]}}